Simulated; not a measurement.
{"material": "amorphous Mg₂Nb₂O₇ on GaAs", "family": "amorphous insulators on silicon, germanium and other cubic channels", "design": {"channel": "GaAs", "host": "Nb", "guest": "Mg", "share": 0.5, "nitrogen": 0}, "what": "one periodic stack of amorphous Mg₂Nb₂O₇ and GaAs(001), with two interfaces", "formula": "Ga48Mg26Nb26As40O103", "method": "A stack is periodic, with two abrupt interfaces on GaAs(001), and has no native oxide, interlayer, hydrogen or fixed charge. Both of the channel's faces end in Ga. The insulator has just enough extra anions to take the electrons of the faces' cut bonds. The insulator was melted and quenched between the faces by the learned potential PET-MAD, with every mass set to 25 u, under restraints that keep the channel whole, its back bonds free of anions, the anions apart and the film unpolarised. Then r²SCAN relaxed it for up to about eight steps at one k-point, with the channel's inner planes held, and lined up the two sides by the potentials at their atoms. The insulator's edges are medians over 6 cells of the glass alone, which PET-MAD quenched and r²SCAN relaxed. They are from PBE0 with 1/ε∞ of exact exchange, in one snapshot of PET-MAD's zero-point and 300 K vibrations. The channel's edges are HSE06's at r²SCAN's lattice, with the valence edge raised as spin–orbit coupling raises r²SCAN's. The code is our DFT code, but for the channel's lattice and spin–orbit shift and the glass's ε∞, which are VASP's.", "check_against_measurements": {"summary": "This method failed its check, against internal photoemission from one group on 12 channels and photoemission from seven groups on silicon. Between channels, a change in the insulator's conduction edge over the channel's valence edge was 0.68 eV off (root mean square), where 0.5 was allowed and predicting no change gives 0.70. A change of insulator was 0.69 eV off for electrons, against 0.64, and 0.87 for holes, against 0.92. Without silica, both were about twice as far off as predicting no change. Against internal photoemission, the conduction edges of insulators other than silica lay 0.5 eV too low on silicon, on average, and 0.5 eV too high on germanium. Barriers for holes were 0.7 eV too high on average, and Al₂O₃'s and HfO₂'s on silicon 0.9 to 2.3 eV too high. Nine of the alloy channels weren't compared, SiGe among them. The channel's gap, which the barrier for electrons subtracts, is unchecked, as are the density, the permittivity and the bonds.", "properties": {}}, "caveats": ["The potential feels no long-range field, and it sets where the ions near the interface end up, and so the interface's dipole. Melting eight pairs again in r²SCAN moved their mean barriers by up to 0.7 eV, and the standard errors leave that out.", "A stack has a gap if r²SCAN gives it over 0.3 eV at its one k-point. The others are averaged in, and the mean is unsound if they are the majority.", "By our own rule, a cell is partly crystallised if its cations' strongest Bragg peak is over half a perfect crystal's. Glassy ones have 0.15 to 0.4 of it, and some lie between.", "The hybrid's gaps of these glasses can miss those of real films by about 2 eV either way. Silica's is 9.9 eV against a measured 8.9 (Afanas'ev and Stesmans, 2000)."], "this_stack": {"electron_barrier_ev": 0.994, "hole_barrier_ev": 3.456, "r2scan_gap_at_one_k_point_ev": 1.546}, "mean_of_all_stacks": {"electron_barrier_ev": 1.038, "hole_barrier_ev": 3.412, "percent_with_a_gap": 100.0}, "partly_crystallised": false, "strongest_bragg_peak_of_the_cations": 0.289, "mean_atom_of_the_channel_faces": {"bonds_to_insulator_anions": 2.0, "bonds_to_insulator_cations": 0.25, "bonds_along_the_face": 0.0, "share_with_under_four_bonds": 0.0}, "largest_force_left_ev_angstrom": 0.364, "quench_ps": 14.1, "structure_from_learned_potential": {"lattice_angstrom": [[11.336, 0.0, 0.0], [0.0, 11.336, 0.0], [0.0, 0.0, 33.489]], "sites_fractional": [["Ga", 0.9949, 0.0017, 0.4188], ["Ga", 0.2129, 0.219, 0.4323], ["Ga", 0.9732, 0.5002, 0.4208], ["Ga", 0.2737, 0.7848, 0.4225], ["Ga", 0.4834, 0.9985, 0.4324], ["Ga", 0.7764, 0.2822, 0.4134], ["Ga", 0.4678, 0.4822, 0.4218], ["Ga", 0.8015, 0.7756, 0.4302], ["As", 0.118, 0.3709, 0.3861], ["As", 0.3703, 0.1304, 0.3865], ["As", 0.1274, 0.8799, 0.3779], ["As", 0.3721, 0.6329, 0.3824], ["As", 0.6153, 0.3779, 0.3785], ["As", 0.8821, 0.1326, 0.3752], ["As", 0.6303, 0.8777, 0.391], ["As", 0.8763, 0.6392, 0.3778], ["Ga", 0.0081, 0.2559, 0.3365], ["Ga", 0.2544, 0.0062, 0.3392], ["Ga", 0.0059, 0.7544, 0.3365], ["Ga", 0.246, 0.5003, 0.341], ["Ga", 0.4948, 0.2467, 0.339], ["Ga", 0.7457, 0.9989, 0.3407], ["Ga", 0.5078, 0.7549, 0.3417], ["Ga", 0.7478, 0.5044, 0.3383], ["As", 0.125, 0.125, 0.2962], ["As", 0.375, 0.375, 0.2962], ["As", 0.125, 0.625, 0.2962], ["As", 0.375, 0.875, 0.2962], ["As", 0.625, 0.125, 0.2962], ["As", 0.875, 0.375, 0.2962], ["As", 0.625, 0.625, 0.2962], ["As", 0.875, 0.875, 0.2962], ["Ga", 0.0, 0.0, 0.2539], ["Ga", 0.25, 0.25, 0.2539], ["Ga", 0.0, 0.5, 0.2539], ["Ga", 0.25, 0.75, 0.2539], ["Ga", 0.5, 0.0, 0.2539], ["Ga", 0.75, 0.25, 0.2539], ["Ga", 0.5, 0.5, 0.2539], ["Ga", 0.75, 0.75, 0.2539], ["As", 0.125, 0.375, 0.2116], ["As", 0.375, 0.125, 0.2116], ["As", 0.125, 0.875, 0.2116], ["As", 0.375, 0.625, 0.2116], ["As", 0.625, 0.375, 0.2116], ["As", 0.875, 0.125, 0.2116], ["As", 0.625, 0.875, 0.2116], ["As", 0.875, 0.625, 0.2116], ["Ga", 0.0, 0.25, 0.1693], ["Ga", 0.25, 0.0, 0.1693], ["Ga", 0.0, 0.75, 0.1693], ["Ga", 0.25, 0.5, 0.1693], ["Ga", 0.5, 0.25, 0.1693], ["Ga", 0.75, 0.0, 0.1693], ["Ga", 0.5, 0.75, 0.1693], ["Ga", 0.75, 0.5, 0.1693], ["As", 0.125, 0.125, 0.1269], ["As", 0.375, 0.375, 0.1269], ["As", 0.125, 0.625, 0.1269], ["As", 0.375, 0.875, 0.1269], ["As", 0.625, 0.125, 0.1269], ["As", 0.875, 0.375, 0.1269], ["As", 0.625, 0.625, 0.1269], ["As", 0.875, 0.875, 0.1269], ["Ga", 0.9942, 0.0023, 0.0858], ["Ga", 0.2512, 0.2549, 0.0831], ["Ga", 0.9998, 0.4975, 0.0837], ["Ga", 0.2458, 0.7548, 0.0874], ["Ga", 0.5004, 0.0064, 0.0823], ["Ga", 0.749, 0.25, 0.0836], ["Ga", 0.493, 0.5079, 0.0856], ["Ga", 0.7493, 0.752, 0.0818], ["As", 0.124, 0.3739, 0.0389], ["As", 0.3821, 0.1384, 0.0396], ["As", 0.1223, 0.8791, 0.0469], ["As", 0.3668, 0.6369, 0.0445], ["As", 0.6137, 0.3796, 0.0455], ["As", 0.8689, 0.1156, 0.0401], ["As", 0.6196, 0.8828, 0.0346], ["As", 0.8797, 0.627, 0.041], ["Ga", 0.0296, 0.2067, 0.0029], ["Ga", 0.2433, 0.0087, 0.0066], ["Ga", 0.0273, 0.7394, 0.0024], ["Ga", 0.2259, 0.535, 0.0017], ["Ga", 0.5187, 0.2558, 0.9948], ["Ga", 0.7268, 0.0212, 0.9881], ["Ga", 0.4452, 0.7931, 0.0018], ["Ga", 0.7431, 0.4987, 0.0063], ["Nb", 0.1353, 0.1823, 0.7407], ["Nb", 0.6866, 0.1626, 0.4964], ["Mg", 0.5761, 0.8983, 0.6526], ["O", 0.219, 0.4999, 0.8127], ["Nb", 0.2384, 0.7452, 0.7068], ["Nb", 0.9526, 0.4078, 0.7105], ["O", 0.8399, 0.7202, 0.6748], ["O", 0.1091, 0.0848, 0.4514], ["O", 0.2675, 0.6728, 0.649], ["O", 0.2595, 0.8947, 0.6868], ["O", 0.4332, 0.0028, 0.6438], ["Mg", 0.7249, 0.8655, 0.7674], ["Mg", 0.1949, 0.9416, 0.4791], ["O", 0.6964, 0.1304, 0.6685], ["Mg", 0.0049, 0.8129, 0.8089], ["Nb", 0.8674, 0.8209, 0.6337], ["O", 0.082, 0.9777, 0.5232], ["O", 0.9742, 0.4882, 0.6644], ["O", 0.7645, 0.5581, 0.9176], ["O", 0.1346, 0.0997, 0.9791], ["Mg", 0.9084, 0.9297, 0.5095], ["O", 0.3803, 0.6471, 0.715], ["O", 0.7016, 0.7804, 0.9053], ["Mg", 0.342, 0.0543, 0.692], ["O", 0.4666, 0.9428, 0.8896], ["Mg", 0.3575, 0.8574, 0.9239], ["O", 0.9172, 0.9096, 0.5767], ["O", 0.7236, 0.5331, 0.5308], ["O", 0.6587, 0.9085, 0.8259], ["O", 0.7047, 0.2649, 0.545], ["O", 0.7713, 0.5578, 0.8417], ["O", 0.341, 0.4437, 0.6486], ["O", 0.9148, 0.8363, 0.8625], ["Nb", 0.4399, 0.6085, 0.6513], ["O", 0.9151, 0.9513, 0.665], ["Mg", 0.4752, 0.1384, 0.6145], ["Nb", 0.6919, 0.4606, 0.8789], ["Mg", 0.8363, 0.1585, 0.7841], ["O", 0.8596, 0.074, 0.8387], ["Nb", 0.0841, 0.8522, 0.5716], ["O", 0.4733, 0.744, 0.9473], ["O", 0.398, 0.3972, 0.5401], ["O", 0.0264, 0.7463, 0.6148], ["Nb", 0.6464, 0.079, 0.7167], ["O", 0.1824, 0.7362, 0.5468], ["Mg", 0.7391, 0.9582, 0.5694], ["Nb", 0.2925, 0.416, 0.5006], ["Nb", 0.0416, 0.8312, 0.9076], ["O", 0.06, 0.2447, 0.6454], ["Mg", 0.0873, 0.1584, 0.5131], ["O", 0.0463, 0.0063, 0.8966], ["O", 0.0887, 0.2096, 0.8649], ["O", 0.6449, 0.3383, 0.4785], ["O", 0.2396, 0.7855, 0.7617], ["O", 0.7398, 0.8338, 0.5262], ["O", 0.1962, 0.9279, 0.5994], ["O", 0.5985, 0.3794, 0.8374], ["O", 0.2311, 0.2779, 0.93], ["O", 0.8346, 0.4219, 0.4402], ["Nb", 0.8148, 0.6947, 0.5315], ["O", 0.5678, 0.2944, 0.6174], ["Mg", 0.2889, 0.6686, 0.8029], ["Mg", 0.4017, 0.1594, 0.7699], ["O", 0.6275, 0.0842, 0.5876], ["Mg", 0.9248, 0.6798, 0.7223], ["O", 0.4768, 0.308, 0.9449], ["Nb", 0.4932, 0.9126, 0.8374], ["Nb", 0.0221, 0.0733, 0.8435], ["O", 0.6468, 0.4768, 0.7549], ["O", 0.7541, 0.3077, 0.8953], ["O", 0.0258, 0.1824, 0.7891], ["O", 0.9783, 0.8291, 0.9576], ["Mg", 0.1009, 0.3207, 0.8196], ["O", 0.7896, 0.1756, 0.4549], ["O", 0.1994, 0.8185, 0.9067], ["O", 0.8992, 0.8995, 0.4498], ["Mg", 0.874, 0.4843, 0.8026], ["O", 0.2237, 0.5118, 0.8935], ["Mg", 0.2628, 0.9378, 0.7889], ["O", 0.6271, 0.9179, 0.71], ["O", 0.3962, 0.7875, 0.8264], ["O", 0.1237, 0.6351, 0.9793], ["O", 0.428, 0.5527, 0.7881], ["O", 0.7869, 0.0557, 0.5213], ["Mg", 0.3261, 0.8669, 0.6313], ["Nb", 0.6423, 0.3387, 0.7855], ["O", 0.2516, 0.2737, 0.7914], ["O", 0.715, 0.8736, 0.6199], ["O", 0.325, 0.2392, 0.608], ["O", 0.5565, 0.0791, 0.4752], ["O", 0.7857, 0.6594, 0.4706], ["O", 0.867, 0.1839, 0.6136], ["Nb", 0.7919, 0.2345, 0.944], ["O", 0.1713, 0.7754, 0.4655], ["Mg", 0.8341, 0.6825, 0.8813], ["Mg", 0.1057, 0.1616, 0.9236], ["O", 0.9038, 0.8099, 0.7609], ["O", 0.6543, 0.1805, 0.7691], ["Nb", 0.1069, 0.5684, 0.8625], ["O", 0.2475, 0.2166, 0.6904], ["Mg", 0.4402, 0.3948, 0.5964], ["O", 0.7959, 0.0262, 0.748], ["O", 0.2089, 0.2633, 0.4869], ["O", 0.9721, 0.7366, 0.5224], ["Nb", 0.9774, 0.3293, 0.6018], ["Nb", 0.3539, 0.401, 0.8093], ["O", 0.5661, 0.5763, 0.6879], ["Mg", 0.0982, 0.6036, 0.6411], ["O", 0.6132, 0.7269, 0.761], ["O", 0.3726, 0.3832, 0.4497], ["O", 0.5506, 0.5381, 0.8984], ["O", 0.9576, 0.2252, 0.95], ["O", 0.0976, 0.3505, 0.7313], ["O", 0.3412, 0.9049, 0.9795], ["O", 0.4099, 0.0252, 0.8074], ["O", 0.6574, 0.174, 0.9795], ["O", 0.1567, 0.4837, 0.5274], ["O", 0.483, 0.1145, 0.7204], ["Nb", 0.2292, 0.3158, 0.6433], ["Nb", 0.1411, 0.6362, 0.5003], ["O", 0.0186, 0.264, 0.5548], ["O", 0.0297, 0.0897, 0.715], ["Nb", 0.3426, 0.384, 0.9219], ["O", 0.0027, 0.6558, 0.8969], ["O", 0.3508, 0.9131, 0.4492], ["O", 0.4712, 0.7647, 0.6394], ["O", 0.0876, 0.6845, 0.701], ["O", 0.0312, 0.5697, 0.465], ["O", 0.5719, 0.5595, 0.4559], ["O", 0.7851, 0.3733, 0.9731], ["O", 0.6493, 0.616, 0.9827], ["O", 0.7794, 0.0505, 0.9344], ["O", 0.1033, 0.9587, 0.8128], ["O", 0.29, 0.5811, 0.4801], ["O", 0.8035, 0.6692, 0.5868], ["O", 0.0056, 0.4552, 0.839], ["O", 0.8211, 0.3973, 0.6008], ["O", 0.5276, 0.5433, 0.6082], ["Mg", 0.7697, 0.9443, 0.8759], ["Mg", 0.9182, 0.1342, 0.6668], ["Nb", 0.7032, 0.4897, 0.4764], ["O", 0.8081, 0.3292, 0.7959], ["Nb", 0.6129, 0.6644, 0.9321], ["Nb", 0.7085, 0.2259, 0.5984], ["O", 0.1245, 0.4279, 0.6123], ["O", 0.127, 0.7024, 0.8294], ["O", 0.3316, 0.4891, 0.9637], ["O", 0.3777, 0.3659, 0.8616], ["Mg", 0.7039, 0.5278, 0.5932], ["O", 0.256, 0.0697, 0.7493], ["Mg", 0.9296, 0.9457, 0.7234], ["O", 0.9056, 0.5258, 0.7479], ["O", 0.8631, 0.2773, 0.704], ["O", 0.4673, 0.3194, 0.7747], ["Nb", 0.5341, 0.6021, 0.744]]}, "structure_after_r2scan": {"lattice_angstrom": [[11.336, 0.0, 0.0], [0.0, 11.336, 0.0], [0.0, 0.0, 33.489]], "sites_fractional": [["Ga", 0.9932, 0.994, 0.4179], ["Ga", 0.212, 0.2132, 0.4311], ["Ga", 0.9737, 0.4938, 0.4202], ["Ga", 0.277, 0.7782, 0.4208], ["Ga", 0.485, 0.9907, 0.4305], ["Ga", 0.778, 0.2693, 0.4162], ["Ga", 0.4637, 0.4707, 0.4215], ["Ga", 0.7998, 0.7675, 0.4284], ["As", 0.1169, 0.3651, 0.3858], ["As", 0.3695, 0.1251, 0.3863], ["As", 0.1285, 0.8749, 0.3775], ["As", 0.3737, 0.6254, 0.3818], ["As", 0.6171, 0.3691, 0.3798], ["As", 0.8791, 0.1249, 0.3754], ["As", 0.6293, 0.8709, 0.3898], ["As", 0.8772, 0.6336, 0.3772], ["Ga", 0.0042, 0.2522, 0.3367], ["Ga", 0.253, 0.0042, 0.3388], ["Ga", 0.0044, 0.7522, 0.3362], ["Ga", 0.2442, 0.4971, 0.3408], ["Ga", 0.4932, 0.2444, 0.3391], ["Ga", 0.7425, 0.9945, 0.3401], ["Ga", 0.5061, 0.7511, 0.341], ["Ga", 0.745, 0.4998, 0.3389], ["As", 0.125, 0.125, 0.2962], ["As", 0.375, 0.375, 0.2962], ["As", 0.125, 0.625, 0.2962], ["As", 0.375, 0.875, 0.2962], ["As", 0.625, 0.125, 0.2962], ["As", 0.875, 0.375, 0.2962], ["As", 0.625, 0.625, 0.2962], ["As", 0.875, 0.875, 0.2962], ["Ga", 0.0, 0.0, 0.2539], ["Ga", 0.25, 0.25, 0.2539], ["Ga", 0.0, 0.5, 0.2539], ["Ga", 0.25, 0.75, 0.2539], ["Ga", 0.5, 0.0, 0.2539], ["Ga", 0.75, 0.25, 0.2539], ["Ga", 0.5, 0.5, 0.2539], ["Ga", 0.75, 0.75, 0.2539], ["As", 0.125, 0.375, 0.2116], ["As", 0.375, 0.125, 0.2116], ["As", 0.125, 0.875, 0.2116], ["As", 0.375, 0.625, 0.2116], ["As", 0.625, 0.375, 0.2116], ["As", 0.875, 0.125, 0.2116], ["As", 0.625, 0.875, 0.2116], ["As", 0.875, 0.625, 0.2116], ["Ga", 0.0, 0.25, 0.1693], ["Ga", 0.25, 0.0, 0.1693], ["Ga", 0.0, 0.75, 0.1693], ["Ga", 0.25, 0.5, 0.1693], ["Ga", 0.5, 0.25, 0.1693], ["Ga", 0.75, 0.0, 0.1693], ["Ga", 0.5, 0.75, 0.1693], ["Ga", 0.75, 0.5, 0.1693], ["As", 0.125, 0.125, 0.1269], ["As", 0.375, 0.375, 0.1269], ["As", 0.125, 0.625, 0.1269], ["As", 0.375, 0.875, 0.1269], ["As", 0.625, 0.125, 0.1269], ["As", 0.875, 0.375, 0.1269], ["As", 0.625, 0.625, 0.1269], ["As", 0.875, 0.875, 0.1269], ["Ga", 0.9991, 0.9983, 0.0858], ["Ga", 0.253, 0.2512, 0.0833], ["Ga", 0.0024, 0.4943, 0.084], ["Ga", 0.2481, 0.7518, 0.0864], ["Ga", 0.5017, 0.0026, 0.0829], ["Ga", 0.749, 0.2518, 0.0843], ["Ga", 0.4944, 0.5067, 0.0858], ["Ga", 0.7507, 0.7495, 0.0823], ["As", 0.125, 0.3679, 0.0391], ["As", 0.3821, 0.1316, 0.0395], ["As", 0.1228, 0.8729, 0.045], ["As", 0.371, 0.6329, 0.0434], ["As", 0.6135, 0.3788, 0.0453], ["As", 0.8775, 0.1215, 0.0429], ["As", 0.6233, 0.8782, 0.0361], ["As", 0.882, 0.6228, 0.0415], ["Ga", 0.0357, 0.2023, 0.0003], ["Ga", 0.2484, 0.9984, 0.0048], ["Ga", 0.0302, 0.7275, 0.0014], ["Ga", 0.2304, 0.5241, 0.0024], ["Ga", 0.5206, 0.248, 0.9962], ["Ga", 0.7367, 0.025, 0.9971], ["Ga", 0.4546, 0.7869, 0.0008], ["Ga", 0.7494, 0.4919, 0.0064], ["Nb", 0.1427, 0.1454, 0.7375], ["Nb", 0.6943, 0.1454, 0.4971], ["Mg", 0.5822, 0.8654, 0.6489], ["O", 0.2319, 0.455, 0.8117], ["Nb", 0.2359, 0.698, 0.7018], ["Nb", 0.9481, 0.3589, 0.7126], ["O", 0.8433, 0.6664, 0.6711], ["O", 0.1066, 0.076, 0.4507], ["O", 0.2771, 0.6443, 0.6413], ["O", 0.2642, 0.85, 0.6853], ["O", 0.4341, 0.9623, 0.6414], ["Mg", 0.7305, 0.8227, 0.7566], ["Mg", 0.1951, 0.9327, 0.4769], ["O", 0.6883, 0.1097, 0.6671], ["Mg", 0.024, 0.7699, 0.8013], ["Nb", 0.8716, 0.7666, 0.6302], ["O", 0.0847, 0.963, 0.5226], ["O", 0.9312, 0.397, 0.661], ["O", 0.7644, 0.5313, 0.9139], ["O", 0.134, 0.0859, 0.9783], ["Mg", 0.9113, 0.9119, 0.5081], ["O", 0.3785, 0.6134, 0.7132], ["O", 0.7137, 0.7548, 0.8966], ["Mg", 0.3478, 0.0113, 0.6899], ["O", 0.4688, 0.8738, 0.8798], ["Mg", 0.3623, 0.8292, 0.923], ["O", 0.9246, 0.8912, 0.578], ["O", 0.7319, 0.5127, 0.5275], ["O", 0.6578, 0.8624, 0.8136], ["O", 0.6769, 0.2303, 0.5473], ["O", 0.778, 0.5245, 0.8388], ["O", 0.3391, 0.4117, 0.6427], ["O", 0.929, 0.7924, 0.8548], ["Nb", 0.4442, 0.5704, 0.6449], ["O", 0.9322, 0.8937, 0.6629], ["Mg", 0.4714, 0.0999, 0.6126], ["Nb", 0.687, 0.4353, 0.876], ["Mg", 0.8456, 0.1304, 0.7772], ["O", 0.8675, 0.0298, 0.8313], ["Nb", 0.0871, 0.8362, 0.5698], ["O", 0.4869, 0.7295, 0.9478], ["O", 0.399, 0.3727, 0.5371], ["O", 0.0312, 0.7098, 0.609], ["Nb", 0.653, 0.0465, 0.7148], ["O", 0.1895, 0.7244, 0.5446], ["Mg", 0.7489, 0.9338, 0.5705], ["Nb", 0.2912, 0.4002, 0.4991], ["Nb", 0.0474, 0.7956, 0.9041], ["O", 0.0777, 0.1899, 0.6356], ["Mg", 0.078, 0.1465, 0.5103], ["O", 0.0446, 0.9709, 0.8933], ["O", 0.0945, 0.1697, 0.8615], ["O", 0.6506, 0.3217, 0.4783], ["O", 0.2019, 0.7386, 0.7557], ["O", 0.7444, 0.8129, 0.5268], ["O", 0.1937, 0.9044, 0.6021], ["O", 0.5852, 0.3675, 0.8325], ["O", 0.2301, 0.2516, 0.9279], ["O", 0.8351, 0.4146, 0.4385], ["Nb", 0.8207, 0.6749, 0.5275], ["O", 0.5588, 0.2571, 0.6199], ["Mg", 0.2864, 0.6217, 0.7938], ["Mg", 0.4023, 0.1228, 0.7671], ["O", 0.6308, 0.0474, 0.5907], ["Mg", 0.9377, 0.6365, 0.718], ["O", 0.4798, 0.2871, 0.9446], ["Nb", 0.4932, 0.8677, 0.8269], ["Nb", 0.0289, 0.033, 0.84], ["O", 0.6554, 0.434, 0.7498], ["O", 0.7426, 0.2874, 0.8966], ["O", 0.0391, 0.1491, 0.7851], ["O", 0.9793, 0.8004, 0.953], ["Mg", 0.1216, 0.2839, 0.8189], ["O", 0.812, 0.1735, 0.4599], ["O", 0.2051, 0.7891, 0.9045], ["O", 0.8983, 0.8891, 0.4485], ["Mg", 0.8853, 0.4431, 0.8036], ["O", 0.2432, 0.4909, 0.8919], ["Mg", 0.2676, 0.8887, 0.783], ["O", 0.6376, 0.8842, 0.7053], ["O", 0.3868, 0.7602, 0.8055], ["O", 0.1321, 0.6268, 0.9792], ["O", 0.4338, 0.513, 0.7835], ["O", 0.7927, 0.0364, 0.5226], ["Mg", 0.3289, 0.8257, 0.6288], ["Nb", 0.6493, 0.3042, 0.784], ["O", 0.2654, 0.2375, 0.7877], ["O", 0.7244, 0.8352, 0.6184], ["O", 0.3263, 0.2048, 0.6037], ["O", 0.5688, 0.0652, 0.4722], ["O", 0.7833, 0.6482, 0.4685], ["O", 0.8665, 0.1523, 0.6172], ["Nb", 0.797, 0.2247, 0.9466], ["O", 0.1756, 0.7642, 0.4639], ["Mg", 0.8454, 0.6437, 0.8776], ["Mg", 0.1007, 0.1365, 0.9218], ["O", 0.9147, 0.7701, 0.7548], ["O", 0.6629, 0.1465, 0.7669], ["Nb", 0.1199, 0.532, 0.861], ["O", 0.2611, 0.1763, 0.6867], ["Mg", 0.44, 0.3559, 0.5928], ["O", 0.8028, 0.9876, 0.7445], ["O", 0.2022, 0.2534, 0.4861], ["O", 0.9757, 0.7276, 0.5203], ["Nb", 0.9679, 0.2964, 0.6029], ["Nb", 0.3731, 0.361, 0.8093], ["O", 0.5598, 0.5237, 0.6834], ["Mg", 0.1187, 0.5708, 0.6304], ["O", 0.6225, 0.6815, 0.7527], ["O", 0.3668, 0.3664, 0.4469], ["O", 0.5516, 0.524, 0.8956], ["O", 0.9668, 0.2253, 0.9482], ["O", 0.1074, 0.3083, 0.7214], ["O", 0.3486, 0.8952, 0.9771], ["O", 0.4144, 0.9954, 0.806], ["O", 0.6584, 0.1679, 0.9831], ["O", 0.165, 0.4755, 0.5285], ["O", 0.4877, 0.0682, 0.7201], ["Nb", 0.2314, 0.2751, 0.6408], ["Nb", 0.1483, 0.6245, 0.4982], ["O", 0.0077, 0.2452, 0.5537], ["O", 0.041, 0.0532, 0.7092], ["Nb", 0.3432, 0.3572, 0.9222], ["O", 0.0124, 0.6189, 0.8946], ["O", 0.3531, 0.9056, 0.448], ["O", 0.4836, 0.7264, 0.6369], ["O", 0.0936, 0.6181, 0.6904], ["O", 0.0327, 0.5552, 0.4657], ["O", 0.5637, 0.5446, 0.4577], ["O", 0.7939, 0.3648, 0.9751], ["O", 0.669, 0.6118, 0.9788], ["O", 0.8014, 0.0521, 0.9463], ["O", 0.1133, 0.9208, 0.8097], ["O", 0.2921, 0.5648, 0.4769], ["O", 0.8128, 0.6381, 0.5837], ["O", 0.0203, 0.4154, 0.8386], ["O", 0.8056, 0.3549, 0.5968], ["O", 0.5307, 0.507, 0.6023], ["Mg", 0.7787, 0.8853, 0.8558], ["Mg", 0.9693, 0.0603, 0.6523], ["Nb", 0.7006, 0.4745, 0.4736], ["O", 0.8053, 0.2924, 0.8034], ["Nb", 0.623, 0.6492, 0.9282], ["Nb", 0.7019, 0.1954, 0.6023], ["O", 0.1141, 0.3955, 0.6154], ["O", 0.1391, 0.661, 0.8269], ["O", 0.3265, 0.459, 0.9648], ["O", 0.3774, 0.3218, 0.8619], ["Mg", 0.7077, 0.4971, 0.587], ["O", 0.2603, 0.0283, 0.7459], ["Mg", 0.9378, 0.9113, 0.7205], ["O", 0.9228, 0.4875, 0.7485], ["O", 0.8612, 0.2317, 0.7248], ["O", 0.4771, 0.2763, 0.7726], ["Nb", 0.5385, 0.5572, 0.7389]]}, "definitions": "The barrier for holes is the channel's valence edge less the insulator's, and that for electrons is the insulator's conduction edge less the channel's. By our own rule, the glass's valence edge passes over one filled level for every 20 anions, which in oxides usually puts it 0.2 to 0.7 eV under the highest, and with nitrogen can put it further. Its conduction edge passes over up to as many empty levels that are spread over fewer than ten atoms.", "run_times": ["r²SCAN and HSE06 on the channel's crystal in our DFT code (8 atoms): 46 s on 16 vCPUs (Intel Xeon).", "melt, quench and vibrations of the glass with PET-MAD, 6 runs (110 atoms): 2,274 to 3,875 s each on 4 vCPUs (AMD EPYC).", "r²SCAN relaxation of the glass in our DFT code, 6 runs (110 atoms): 249 to 923 s each on 16 vCPUs (AMD EPYC, Intel Xeon).", "levels of the glass in our DFT code, once with HSE06 and twice with dielectric-dependent PBE0, 6 runs (110 atoms): 264 to 522 s each on 16 vCPUs (AMD EPYC, Intel Xeon).", "melt and quench of the insulator on the channel with PET-MAD, 10 runs (243 atoms): 512 to 2,111 s each on 16 vCPUs (AMD EPYC, Intel Xeon).", "r²SCAN relaxation of the stack in our DFT code, 10 runs (243 atoms): 251 to 1,042 s each on 16 vCPUs (AMD EPYC, Intel Xeon)."]}